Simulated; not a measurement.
{"subject": "A step of wet etching: the Al–N bond of Al(OH)₂(H₂O)–NHAl(OH)₂(H₂O), attacked in water by OH⁻, with 3 further water molecules", "context": "The cluster is a free molecule that stands for one site of AlN, with no lattice to hold it. A metal starts with at most four neighbours here, fewer than it has in many solids, and so may react far more easily than its film. Its levels include its uptake of water, which is taken to be fast, so they aren't like for like with a nonmetal's. It can take up only the case's own few waters, which it shares with any second metal, so it may still have too few. The etchant is met in TMAH, KOH and ammonia baths. Clusters and etchants are crossed systematically, so this needn't be a workable etch, and one step's rate isn't a film's etch rate.", "cluster_smiles": "[OH][Al]([OH])(<-[OH2])[NH:2][Al:1]([OH])([OH])<-[OH2]", "etchant_smiles": "[OH-:3]", "numbered_atoms": "1 is the centre, 2 leaves it, and 3 or an atom like it attacks. Protons on N, O, S and halogens are free to move, so the names are of the starting forms.", "total_charge": -1, "method": {"search": "A learned potential (OrbMol-v2), with a correction for the solvent that we fitted to DFT, searched at random for the complexes, intermediates and saddles, with protons passing directly or by way of the other molecules. It kept only paths on which the named etchant breaks the named bond, though a water may bind the centre too, and which leave the cluster's other bonds whole. So an attack by another of the molecules, on another bond or on a capping group may be faster. It also left out structures with a further bridge to a metal, which can be much lower. Most of that search ran on a quicker network that we taught to copy the potential, which then refined the lowest. A second search tried more of the waters on each metal, and other ways of sharing them and their protons, at the minima and saddles of the likelier paths, and a third did so again at those that then seemed to decide the barrier. DFT converged those that seemed clearly lower, and ωB97M-V chose among them. B3LYP-D4 binds each of a metal's ligands about 10 kJ/mol more weakly than ωB97M-V. That, and its liking for H₃O⁺, were then allowed for in choosing those forms, the paths and the side wells. All structures are closed shells, so no path by way of radicals, or of the solid's own electrons and holes, was searched.", "structures_and_vibrations": "B3LYP-D4 in PySCF, in a C-PCM continuum of water with SMD's radii (but at least 2 Å for metals), then converged the lowest candidates, followed each saddle downhill to both its ends by relaxations in short steps, and gave the vibrations, by differences of its forces. Its basis is def2-SVP on H to F, and def2-TZVP on heavier atoms without the main groups' f functions, with diffuse functions on N, chalcogens and halogens. Every structure, vibration and energy here is from DFT or beyond. ", "energies": "Final energies are single points by PySCF, in the def2-TZVPD basis with density fitting, in SMD's continuum of water at 25 °C, with SMD18's radii for Br and I and at least 2 Å for each metal. Elements past Kr have def2's scalar-relativistic core potentials, and there is no other relativity, no spin–orbit coupling and no counterpoise correction. The second continuum is C-PCM, with 1.2 times the van der Waals radii (1.32 Å for H, and at least 2.4 Å for metals) and no surface tensions. The values in a vacuum are on the same structures. There most ions with two or more negative charges don't bind their last electrons, which only the basis holds in. CCSD(T) is a composite estimate of its basis limit in a vacuum, with ωB97M-V's solvation energy added: Hartree–Fock in quadruple zeta, MP2's correlation extrapolated from triple and quadruple zeta (both by PySCF), and Psi4's DLPNO-CCSD(T) less its local MP2 in triple zeta, with its normal cut-offs, but for a tight one on pairs and looser ones on triples. The bases are jun-cc-pV(n+d)Z for H, B to F and Al to Cl, cc-pwCVnZ for the d block, and aug-cc-pwCVnZ less its highest diffuse shell for the heavier p block, with core potentials from Cu on. The d block's outer cores and the heavier p block's d shells are correlated, and other cores are frozen. On 14 small reactions of ours, the local approximation was 0.014 eV (0.6% of their mean size) from canonical CCSD(T) on average, and at most 0.04 eV (3%), and bound every complex a little too weakly.", "charges_and_bond_orders": "Charges, Wiberg's bond orders (both in intrinsic atomic orbitals) and frontier levels are ωB97M-V's in SMD. Atoms are numbered by their lines in that point's own structure, and angles are in degrees.", "free_energies": "A free energy adds to each method's energy the zero-point and thermal terms of a rigid rotor and harmonic oscillator, with Grimme's free-rotor entropy for soft modes, at 1 mol/L. Each state is the lowest arrangement that was found for it, with no symmetry number or entropy of conformers, so values are for one bond. Changes of conformer and of hydrogen bonds, the moves of protons away from an intermediate's centre or within the reactants' and products' complexes, and a metal's uptake of water are all taken to be fast.", "barriers_and_rates": "The barrier is the largest rise in free energy along the path, from the separate reactants, their complex, or any intermediate that is reached before that rise's top. B3LYP-D4, with estimated thermal terms, judges which minima off the path are so reached. But where such a minimum seemed deep enough to raise the barrier, and its way in lay within about 30 kJ/mol of that top, ωB97M-V at 25 °C settles it for all methods. Every method's barrier is along the path that is lowest by ωB97M-V, which needn't be its own lowest. Rates are Eyring's, with no tunnelling or recrossing. The continuum is that of pure water at 25 °C at every temperature, which is a rough stand-in for a hot or concentrated bath, and its own entropy is counted in the energy. Bringing molecules together costs a gas's entropy here, so a barrier from the separate reactants probably grows too fast with temperature, by roughly 15 kJ/mol in 100 K, and these rates give no reliable activation energy."}, "known_errors": "These calculations missed their check against measurements, in every method. On 31 measured rates of molecules in water, ωB97M-V's barriers are 13 kJ/mol (17%) off on average, which is over a hundredfold in rate. It orders 49 of 53 clearly different pairs of molecules' rates rightly, but its differences are about as far off as the measured ones are large. Against 19 etch rates of Si, Ge and their compounds, each taken as one site's barrier, it's 27 kJ/mol (30%) off, and orders only 16 of 21 clear pairs rightly, so it doesn't predict selectivities. Its 22 activation energies are 30 kJ/mol (51%) too low on average. No molecule tested an oxidation, fluoride's attack on Si, or any bond of Si or Ge but Si–O, and nothing tested HfO₂, ZrO₂, a low-k film or any III–V compound but AlN. For metals, ωB97M-V's barriers are 15 kJ/mol (29%) too low on average for eight exchanges on dissolved Al and Ga. Against nine etch rates of metals' oxides they are 44 (54%) too low, and order only 8 of 14 clear pairs rightly. Water's own path also runs in such a bath, so a barrier above water's doesn't mean that this etchant slows the step. In our own tests, three new searches in place of the one, with an earlier and less thorough way of following them up, moved 102 barriers by 4 kJ/mol (6%) on average, 13 of them by over 10, and by at most 26. Converging and vibrating the structures again in a triple-zeta basis on every atom moved 21 smaller cases' barriers by 1.2 kJ/mol (1.4%) on average, and by at most 4. The forces leave out the grid's response. Adding it, on a finer grid, moved 34 structures' free energies by 0.3 kJ/mol on average (0.4% of a typical barrier), and by at most 3.", "separate_reactants": {"about": "The zero of every level is the cluster alone at 1 mol/L, and the etchant together with its waters at 1 mol/L, each in the continuum. The cluster's form has NH₂(Al)(Al) and OH(Al) in place of the named form's NH(Al)(Al) and OH₂(Al), since none was found that is clearly lower by ωB97M-V. Its metal has taken up no more water there, so the other levels include any that it then binds.", "cluster": {"centre": "Al6", "centre's_charge": 1.55, "centre's_neighbours": [{"atoms": "Al6–N5", "group": "NH₂(Al), which leaves", "length_ang": 1.929, "bond_order": 0.43, "charge": -1.07, "hydrogen_bonds_accepted": 0}, {"atoms": "Al6–O7", "group": "OH", "length_ang": 1.746, "bond_order": 0.65, "charge": -0.99, "hydrogen_bonds_accepted": 0, "angle_from_the_leaving_atom": 110}, {"atoms": "Al6–O8", "group": "OH", "length_ang": 1.745, "bond_order": 0.66, "charge": -0.99, "hydrogen_bonds_accepted": 0, "angle_from_the_leaving_atom": 112}, {"atoms": "Al6–O9", "group": "OH", "length_ang": 1.787, "bond_order": 0.53, "charge": -0.9, "hydrogen_bonds_accepted": 1, "angle_from_the_leaving_atom": 99}], "highest_filled_eV": -10.821, "lowest_empty_eV": 0.446}, "etchant_with_its_waters": {"molecules": "OH⁻ + 3 H₂O", "highest_filled_eV": -9.85}}, "mechanism": "hydrolysis, in which the metal's uptake of water isn't counted as a step of its own", "lowest_path_found": [{"point": "the reactants' complex", "molecules": "Al₂H₈NO₆⁻ + 4 H₂O", "free_energy_at_25_C_kJ_per_mol": {"ωB97M-V": -56.5, "PBE0-D3(BJ)": -54.9, "r²SCAN-D4": -56.5, "LC-ωPBE-D3(BJ)": -49.3, "CCSD(T)": -57.3, "ωB97M-V in C-PCM": -66.7}, "energy_without_thermal_terms_by_ωB97M-V_kJ_per_mol": -146.4, "centre": "Al6", "centre's_charge": 1.53, "centre's_neighbours": [{"atoms": "Al6–N5", "group": "NH₂(Al), which leaves", "length_ang": 1.916, "bond_order": 0.45, "charge": -1.06, "hydrogen_bonds_accepted": 0}, {"atoms": "Al6–O7", "group": "OH", "length_ang": 1.763, "bond_order": 0.61, "charge": -0.94, "hydrogen_bonds_accepted": 1, "angle_from_the_leaving_atom": 109}, {"atoms": "Al6–O9", "group": "OH", "length_ang": 1.762, "bond_order": 0.61, "charge": -0.95, "hydrogen_bonds_accepted": 1, "angle_from_the_leaving_atom": 103}, {"atoms": "Al6–O13", "group": "OH", "length_ang": 1.761, "bond_order": 0.59, "charge": -0.95, "hydrogen_bonds_accepted": 1, "angle_from_the_leaving_atom": 110}]}, {"point": "saddle 1", "what": "Between the two ends of its descents, Al6–N5 breaks.", "unstable_mode_per_cm": "131i", "that_mode_mostly_changes": ["N5–Al6"], "free_energy_at_25_C_kJ_per_mol": {"ωB97M-V": -7.0, "PBE0-D3(BJ)": -2.7, "r²SCAN-D4": -10.5, "LC-ωPBE-D3(BJ)": 5.5, "CCSD(T)": -3.5, "ωB97M-V in C-PCM": -28.0}, "energy_without_thermal_terms_by_ωB97M-V_kJ_per_mol": -91.9, "centre": "Al6", "centre's_charge": 1.5, "centre's_neighbours": [{"atoms": "Al6–N5", "group": "NH₂(Al), which leaves", "length_ang": 2.892, "bond_order": 0.13, "charge": -1.07, "hydrogen_bonds_accepted": 0}, {"atoms": "Al6–O7", "group": "OH", "length_ang": 1.752, "bond_order": 0.64, "charge": -0.99, "hydrogen_bonds_accepted": 0, "angle_from_the_leaving_atom": 77}, {"atoms": "Al6–O8", "group": "OH", "length_ang": 1.771, "bond_order": 0.57, "charge": -0.95, "hydrogen_bonds_accepted": 1, "angle_from_the_leaving_atom": 75}, {"atoms": "Al6–O9", "group": "OH₂", "length_ang": 1.84, "bond_order": 0.43, "charge": -0.77, "hydrogen_bonds_accepted": 0, "angle_from_the_leaving_atom": 82}, {"atoms": "Al6–O13", "group": "OH", "length_ang": 1.789, "bond_order": 0.56, "charge": -0.95, "hydrogen_bonds_accepted": 1, "angle_from_the_leaving_atom": 175}]}, {"point": "the products' complex", "molecules": "AlH₆NO₃ + AlH₄O₄⁻ + 3 H₂O", "free_energy_at_25_C_kJ_per_mol": {"ωB97M-V": -86.4, "PBE0-D3(BJ)": -81.9, "r²SCAN-D4": -88.1, "LC-ωPBE-D3(BJ)": -76.8, "CCSD(T)": -86.9, "ωB97M-V in C-PCM": -99.2}, "energy_without_thermal_terms_by_ωB97M-V_kJ_per_mol": -173.2, "centre": "Al6", "centre's_charge": 1.5, "centre's_neighbours": [{"atoms": "Al6–N5", "group": "NH₃(Al), which leaves", "length_ang": 3.746, "bond_order": 0, "charge": -0.84, "hydrogen_bonds_accepted": 0}, {"atoms": "Al6–O7", "group": "OH", "length_ang": 1.759, "bond_order": 0.6, "charge": -0.97, "hydrogen_bonds_accepted": 1}, {"atoms": "Al6–O8", "group": "OH", "length_ang": 1.783, "bond_order": 0.54, "charge": -0.92, "hydrogen_bonds_accepted": 2}, {"atoms": "Al6–O9", "group": "OH", "length_ang": 1.77, "bond_order": 0.6, "charge": -0.95, "hydrogen_bonds_accepted": 1}, {"atoms": "Al6–O11", "group": "OH", "length_ang": 1.773, "bond_order": 0.59, "charge": -0.94, "hydrogen_bonds_accepted": 1}]}], "barrier": {"at_25_C_kJ_per_mol": {"ωB97M-V": 49.5, "PBE0-D3(BJ)": 52.2, "r²SCAN-D4": 46.0, "LC-ωPBE-D3(BJ)": 54.8, "CCSD(T)": 53.8, "ωB97M-V in C-PCM": 38.7}, "range_over_the_methods_kJ_per_mol": 16.1, "that_range_as_percent_of_ωB97M-V's_barrier": 33, "by_ωB97M-V_it_runs": "from the reactants' complex to saddle 1", "its_parts_by_ωB97M-V_kJ_per_mol": {"energy_in_a_vacuum": 24.0, "the_continuum": 30.6, "zero_point_energy": -7.8, "thermal_enthalpy": -1.8, "minus_T_times_entropy": 4.6}, "the_same_rise_by_the_structures'_B3LYP-D4_kJ_per_mol": 57.6}, "rates": [{"celsius": 25, "barrier_by_ωB97M-V_kJ_per_mol": 49.5, "log10_of_the_rate_per_second_with_1_mol_per_L_of_etchant": {"ωB97M-V": 4.1, "PBE0-D3(BJ)": 3.6, "r²SCAN-D4": 4.7, "LC-ωPBE-D3(BJ)": 3.2, "CCSD(T)": 3.4, "ωB97M-V in C-PCM": 6.0}}, {"celsius": 80, "barrier_by_ωB97M-V_kJ_per_mol": 50.2, "log10_of_the_rate_per_second_with_1_mol_per_L_of_etchant": {"ωB97M-V": 5.4, "PBE0-D3(BJ)": 5.0, "r²SCAN-D4": 6.0, "LC-ωPBE-D3(BJ)": 4.7, "CCSD(T)": 4.8, "ωB97M-V in C-PCM": 7.0}}], "net_reaction": {"about": "That bond's reaction with the neutral reagent, between separate molecules in the continuum with no explicit water, each at 1 mol/L but for water, which is pure. The form of [OH][Al]([OH])(<-[OH2])[NH][Al]([OH])([OH])<-[OH2] that is used has NH₂(Al)(Al) and OH(Al) in place of the named form's NH(Al)(Al) and OH₂(Al), since none was found that is clearly lower by ωB97M-V. The form of [NH2][Al]([OH])([OH])<-[OH2] that is used has NH₃(Al) and OH(Al) in place of the named form's NH₂(Al) and OH₂(Al), since none was found that is clearly lower by ωB97M-V. Against eight measured equilibria, ωB97M-V's net reactions are 28 kJ/mol (109%) too favourable for the four in which HF replaces a borate's OH, and 6 (47%) off on average for the rest.", "smiles": "O + [OH][Al]([OH])(<-[OH2])[NH][Al]([OH])([OH])<-[OH2] >> [NH2][Al]([OH])([OH])<-[OH2] + [OH][Al]([OH])([OH])<-[OH2]", "free_energy_at_25_C_kJ_per_mol": {"ωB97M-V": -35.7, "PBE0-D3(BJ)": -27.0, "r²SCAN-D4": -31.2, "LC-ωPBE-D3(BJ)": -30.0, "CCSD(T)": -38.2, "ωB97M-V in C-PCM": -29.7}, "energy_without_thermal_terms_by_ωB97M-V_kJ_per_mol": -10.9}, "starts_in_the_search": 12275, "series": ["M(OH)₂(H₂O)–NHM(OH)₂(H₂O), in which what changes is the element M", "Al(OH)₂(H₂O)–NHAl(OH)₂(H₂O) with each etchant"], "structures_ang": {"the separate cluster": ["O 1.614 1.136 1.628", "Al 1.517 0.508 0.015", "O 2.827 0.975 -1.020", "O 1.413 -1.341 0.063", "N -0.236 0.937 -0.591", "Al -1.730 -0.054 0.120", "O -2.126 0.526 1.719", "O -3.175 0.139 -0.840", "O -1.031 -1.698 0.063", "H 2.448 1.080 2.113", "H 1.915 -1.864 -0.584", "H -0.255 0.839 -1.614", "H 0.401 -1.661 0.070", "H -0.409 1.936 -0.425", "H -1.412 0.585 2.367", "H -3.188 -0.247 -1.725", "H -1.440 -2.419 0.561", "H 2.867 0.623 -1.920"], "the reactants' complex": ["O 2.214 -0.647 0.112", "Al 1.069 -0.020 1.295", "O 1.203 -1.153 2.638", "O 1.308 1.679 1.701", "N -0.729 -0.053 0.633", "Al -1.111 0.010 -1.244", "O -1.130 -1.629 -1.894", "O 0.554 3.158 -0.485", "O -2.657 0.853 -1.306", "O 1.151 -2.895 -1.032", "O -2.216 3.263 0.009", "O 0.433 -3.626 1.591", "O 0.110 0.957 -2.088", "H 2.481 -0.050 -0.600", "H 0.672 -0.968 3.425", "H 2.172 1.939 2.048", "H 0.869 2.702 0.334", "H -1.230 0.729 1.071", "H -1.887 -2.187 -1.669", "H 0.446 2.413 -1.127", "H -1.241 3.314 -0.121", "H -3.055 1.006 -2.174", "H -1.183 -0.892 1.011", "H 1.609 -2.101 -0.657", "H -2.458 2.429 -0.458", "H 0.695 -2.784 2.032", "H 0.649 -3.461 0.645", "H 0.950 0.527 -2.295", "H 0.313 -2.514 -1.394"], "saddle 1": ["O 2.375 -0.347 3.765", "Al 1.644 -0.162 2.165", "O 2.842 0.152 0.888", "O 0.515 1.221 2.341", "N 0.594 -1.541 1.563", "Al -1.603 -0.726 -0.131", "O -2.423 -1.509 1.205", "O -0.475 -1.564 -1.209", "O -1.003 0.950 0.334", "O -2.003 1.227 -3.282", "O 0.130 2.071 -1.750", "O 1.803 -0.097 -1.619", "O -2.909 -0.308 -1.281", "H 3.045 -1.036 3.862", "H 3.411 0.928 0.981", "H 0.871 2.109 2.482", "H 1.016 -0.681 -1.470", "H 0.933 -2.081 0.769", "H -1.813 -1.772 1.907", "H -0.833 -1.715 -2.095", "H -0.587 1.467 -0.430", "H -0.408 1.103 1.166", "H 0.277 -2.217 2.259", "H 0.816 1.357 -1.801", "H -0.563 1.806 -2.405", "H -2.373 0.631 -2.570", "H 2.209 0.004 -0.719", "H -1.785 0.637 -4.020", "H -3.704 0.094 -0.906"], "the products' complex": ["O -1.527 -1.839 -1.735", "Al -2.217 -2.028 -0.127", "O -3.028 -3.570 0.038", "O -3.197 -0.703 0.442", "N -0.592 -2.063 0.951", "Al -0.289 1.483 -0.217", "O 0.132 0.399 -1.536", "O 0.173 0.686 1.309", "O -2.022 1.804 -0.056", "O 2.404 -1.050 -1.006", "O 0.666 2.944 -0.525", "O 2.890 0.394 1.407", "O 3.326 2.647 -0.210", "H -2.138 -1.744 -2.478", "H -3.598 -3.704 0.807", "H 3.158 1.187 0.890", "H -2.841 0.199 0.282", "H -0.256 -1.095 1.142", "H 0.178 -2.561 0.492", "H -0.199 1.047 2.125", "H -2.461 2.257 -0.788", "H 2.350 2.775 -0.373", "H 2.685 -0.660 -0.152", "H 0.419 3.740 -0.034", "H 1.905 0.485 1.459", "H 1.592 -0.527 -1.230", "H -0.467 -0.370 -1.668", "H 3.689 2.382 -1.068", "H -0.733 -2.516 1.859"]}, "run_times": ["search by a learned potential (OrbMol-v2) plus a model of solvation (29 atoms): 798 s on 32 vCPUs (AMD EPYC).", "convergence of saddles, with the descents to their ends, by B3LYP-D4 in C-PCM water, in PySCF (29 atoms): 685 s on 8 vCPUs (AMD EPYC).", "relaxation of the lowest candidates by B3LYP-D4 in C-PCM water, in PySCF, 3 runs (18 to 29 atoms): 235 to 463 s each on 8 vCPUs (AMD EPYC, Intel Xeon).", "search by a learned potential (OrbMol-v2) plus a model of solvation, 10 runs (11 to 29 atoms): 48 to 891 s each on 16 vCPUs (AMD EPYC).", "vibrations by B3LYP-D4 in C-PCM water, in PySCF, 3 runs (29 atoms): 490 to 830 s each on 32 vCPUs (AMD EPYC).", "def2-TZVPD single points in PySCF, in four functionals in SMD water, and in ωB97M-V also in C-PCM and a vacuum, 3 runs (29 atoms): 578 to 607 s each on 8 vCPUs (AMD EPYC).", "vibrations by B3LYP-D4 in C-PCM water, in PySCF (18 atoms): 231 s on 16 vCPUs (AMD EPYC).", "relaxation of the lowest candidates by B3LYP-D4 in C-PCM water, in PySCF, 4 runs (3 to 11 atoms): 17 to 145 s each on 4 vCPUs (AMD EPYC).", "vibrations by B3LYP-D4 in C-PCM water, in PySCF, 4 runs (3 to 11 atoms): 7 to 184 s each on 4 vCPUs (AMD EPYC, Intel Xeon).", "search by a learned potential (OrbMol-v2) plus a model of solvation, 2 runs (3 to 10 atoms): 10 to 229 s each on 4 vCPUs (AMD EPYC).", "def2-TZVPD single points in PySCF, in four functionals in SMD water, and in ωB97M-V also in C-PCM and a vacuum, 5 runs (3 to 18 atoms): 18 to 391 s each on 4 vCPUs (AMD EPYC, Intel Xeon)."]}